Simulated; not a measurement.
{"formula": "Sr3CuRhO6", "space_group": "C2/c", "property": "band gap and magnetic moments under pressure", "method": {"name": "r²SCAN, from cells of slightly less and more volume with the shape and atoms relaxed, at 0 K", "program": "dft", "known_error": "In our tests of r²SCAN on nine mostly stiff crystals without moments, the gap's dE/d ln V was on average 1.0 eV from the measured one and its dE/dP 7 meV per GPa, though a soft crystal's error per GPa can be many times that, and those tests say nothing of a magnet's slopes."}, "notes": ["The remaining notes are on the crystal's structure and ground state.", "r²SCAN can choose the wrong magnetic order, or give one to a crystal that really has none."], "caution": "Some of these results are doubtful; see the notes after them.", "structure": {"cell": {"a": 9.214, "b": 9.7, "c": 6.709, "beta": 91.97}, "sites": [["Sr", "4e", 0, 0.1044, 0.25], ["Sr", "8f", 0.1869, 0.4249, 0.3759], ["Cu", "4e", 0, 0.6907, 0.25], ["Rh", "4c", 0.25, 0.25, 0], ["O", "8f", 0.0574, 0.3403, 0.0355], ["O", "8f", 0.1447, 0.0766, 0.9295], ["O", "8f", 0.211, 0.3167, 0.7139]], "relaxed_in": "r²SCAN", "starting_structure": "a calculated one from the Materials Project"}, "values": {"gap_slope_with_pressure_meV_per_GPa": -0.8, "gap_slope_with_log_volume_eV": 0.08, "least_direct_gap_slope_with_log_volume_eV": 0.35, "log_moment_slope_with_log_volume": 0.42, "hydrostatic_bulk_modulus_GPa": 109}, "ground_state": {"method": "r²SCAN", "program": "dft", "energy_above_hull_meV_per_atom": 0, "band_gap_eV": 0.2, "magnetic_order": "ferrimagnetic"}, "notes_on_the_results": {"notes": ["With 1% less and more volume (steps of 0.01 in ln V), and the shape and atoms relaxed, in the same magnetic order, the pressure changes by +1.12 and −1.06 GPa, which is a bulk modulus of 109 GPa. Each 1% of volume changes a by 0.34%, b by 0.38% and c by 0.29%, and the angles too.", "The r²SCAN gap changes by −1 meV when squeezed and by +1 meV when stretched, so dE/d ln V is 0.08 eV and dE/dP is −0.8 meV per GPa.", "The least direct gap changes by −3 meV when squeezed and by +4 meV when stretched, so its dE/d ln V is 0.35 eV and its dE/dP is −3.2 meV per GPa.", "The integral of the spin density's size, which is 0.18 μB per atom, changes by −0.43% when squeezed and by +0.40% when stretched, so d ln m/d ln V is 0.42.", "A slope of under 1 eV in the volume is within the method's error, so even its sign is unsure.", "The remaining notes are on the crystal's structure and ground state.", "Without a U, the gap in r²SCAN of a compound with moments on an open d shell can be several times too narrow.", "The ground state leaves out spin–orbit coupling, which is strong on Rh, and can change or remove the moments, and with them the order and any gap."]}, "run_times": {"this_property": ["r²SCAN relaxation in a fixed cell, 7 runs (22 atoms, 128 k-points, spin-polarised): from 32 s (2 steps) to 65 s (5 steps) on 16 vCPUs, summing to 5.7 min.", "r²SCAN single point with band energies, 3 runs (22 atoms, 128 k-points, spin-polarised): from 41 s (bands at 116 k-points) to 43 s (bands at 115 k-points) on 16 vCPUs (AMD EPYC), summing to 2.1 min.", "Together these used 2.1 vCPU-hours."]}}